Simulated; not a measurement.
{"formula": "Ba2LaMoO6", "space_group": "C2/m", "property": "band gap and magnetic moments under pressure", "method": {"name": "r²SCAN+U (U = 2.7 eV on Mo), from cells of slightly less and more volume with the shape and atoms relaxed, at 0 K", "program": "dft", "known_error": "In our tests of r²SCAN on nine mostly stiff crystals without moments, the gap's dE/d ln V was on average 1.0 eV from the measured one and its dE/dP 7 meV per GPa, though a soft crystal's error per GPa can be many times that, and those tests say nothing of a magnet's slopes."}, "notes": ["The remaining notes are on the crystal's structure and ground state.", "The gap in r²SCAN+U may be too narrow, but a U on Mo or W can also open a gap in a crystal that is really a metal.", "r²SCAN+U can choose the wrong magnetic order, or give one to a crystal that really has none.", "A U can give moments to a compound with one d electron that really has none, as it does the metal SrVO₃, and VO₂, whose ions really pair."], "caution": "Some of these results are doubtful; see the notes after them.", "structure": {"cell": {"a": 10.439, "b": 6.105, "c": 6.167, "beta": 125.55}, "sites": [["Ba", "4i", 0.2472, 0, 0.7378], ["La", "2a", 0, 0, 0], ["Mo", "2d", 0, 0.5, 0.5], ["O", "4i", 0.2807, 0, 0.213], ["O", "8j", 0.0383, 0.2667, 0.3104]], "relaxed_in": "r²SCAN+U (U = 2.7 eV on Mo)", "starting_structure": "a guess, made by putting other elements into another crystal's structure, and relaxing or resizing it with learned potentials"}, "values": {"gap_slope_with_pressure_meV_per_GPa": -9.5, "gap_slope_with_log_volume_eV": 1.21, "least_direct_gap_slope_with_log_volume_eV": 0.94, "log_moment_slope_with_log_volume": 0.34, "hydrostatic_bulk_modulus_GPa": 128}, "ground_state": {"method": "r²SCAN+U", "program": "dft", "energy_above_hull_meV_per_atom": 16, "band_gap_eV": 1.08, "magnetic_order": "antiferromagnetic"}, "notes_on_the_results": {"notes": ["With 2% less and more volume (steps of 0.02 in ln V), and the shape and atoms relaxed, in the same magnetic order, the pressure changes by +2.67 and −2.44 GPa, which is a bulk modulus of 128 GPa. Each 1% of volume changes a by 0.33%, b by 0.38% and c by 0.26%, and the angles too.", "The r²SCAN+U gap changes by −23 meV when squeezed and by +25 meV when stretched, so dE/d ln V is 1.21 eV and dE/dP is −9.5 meV per GPa.", "The least direct gap changes by −18 meV when squeezed and by +20 meV when stretched, so its dE/d ln V is 0.94 eV and its dE/dP is −7.3 meV per GPa.", "The integral of the spin density's size, which is 0.12 μB per atom, changes by −0.65% when squeezed and by +0.69% when stretched, so d ln m/d ln V is 0.34.", "A slope of under 1 eV in the volume is within the method's error, so even its sign is unsure.", "The remaining notes are on the crystal's structure and ground state.", "The crystal's relaxation began in space group P-1 with 10 atoms in the primitive cell, and ended within 0.03 Å of the higher symmetry of space group C2/m."]}, "run_times": {"this_property": ["r²SCAN+U relaxation in a fixed cell, 11 runs (20 atoms, 108 k-points, spin-polarised): from 33 s (4 steps) to 2.2 min (6 steps) on 16 vCPUs, summing to 16 min.", "r²SCAN+U single point with band energies, 3 runs (20 atoms, 108 k-points, spin-polarised): from 32 s (bands at 36 k-points) to 39 s (bands at 67 k-points) on 16 vCPUs (Intel Xeon), summing to 1.8 min.", "Together these used 4.7 vCPU-hours."]}}